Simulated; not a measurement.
{"formula": "CeHICl", "space_group": "P6_3mc", "property": "band gap", "method": {"name": "HSE06, without phonons or spin–orbit coupling", "program": "dft", "known_error": "We have no test on such magnets, and in our tests on 44 magnetic insulators of 3d metals HSE06 missed the measured gap by 0.7 eV on average."}, "notes": ["Spin–orbit coupling, which is left out, splits a partly filled f shell, and may change this gap markedly.", "The remaining notes are on the crystal's structure and ground state.", "r²SCAN leaves the 4f electron of trivalent Ce at the Fermi level, which can make an insulator a metal. A partly filled 4f shell has several states in r²SCAN, and a calculation can end in one that is up to 0.1 eV per atom above the lowest.", "r²SCAN+rVV10 can choose the wrong magnetic order, or give one to a crystal that really has none."], "caution": "The crystal's structure or ground state is in some doubt; see the notes after the results.", "values": {"band_gap_eV": 4.11, "gap_type": null, "least_direct_gap_eV": null, "band_gap_with_spin_orbit_eV": null}, "structure": {"cell": {"a": 4.072, "c": 14.161}, "sites": [["Ce", "2a", 0, 0, 0], ["H", "2b", "1/3", "2/3", 0.0039], ["I", "2b", "1/3", "2/3", 0.6564], ["Cl", "2b", "1/3", "2/3", 0.3797]], "relaxed_in": "r²SCAN+rVV10", "starting_structure": "a calculated one from the Open Quantum Materials Database"}, "ground_state": {"method": "r²SCAN+rVV10", "program": "dft", "energy_above_hull_meV_per_atom": 3, "band_gap_eV": 0.91, "band_gap_with_spin_orbit_eV": 0.84, "magnetic_order": "ferromagnetic", "kind_of_order_is_decided_in_this_method": false}, "notes_on_the_results": {"notes": ["Whether the gap is direct is left open, since the calculated cell, of 32 atoms, is nearly 4 copies of a smaller one, whose bands it folds together.", "HSE06 with spin–orbit coupling isn't set up here for magnets. The change that the coupling makes in r²SCAN+rVV10 would leave a gap of 4.03 eV, but what it does to this partly filled shell there needn't hold in HSE06.", "The remaining notes are on the crystal's structure and ground state.", "The magnetic order is undecided, since the lowest states are too close to rank with confidence.", "The gap depends on the order: in r²SCAN+rVV10 and on the same k-points, another state, with opposed spins and no net moment, has a gap that is 0.08 eV wider."]}, "run_times": {"this_property": ["HSE06 single point with band energies (32 atoms, 12 k-points, bands at 6 k-points, spin-polarised): 75 min on 32 vCPUs (Intel Xeon)."]}}